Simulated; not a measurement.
{"formula": "LaFe4Si4", "space_group": "I4/m", "property": "electric field gradients and quadrupole couplings", "method": {"name": "r²SCAN", "program": "dft", "known_error": "In our tests on 74 crystals, none a known magnet or with a U, 83 quadrupole couplings lay typically 10% from the measured ones, but small ones can be far off, and in four salts with nearly degenerate d orbitals Fe's Mössbauer splittings were mostly 1.6 to 3 times too large."}, "notes": ["The gradients are for atoms at rest. Vzz is the tensor's principal value of largest size. A coupling is the size of eQVzz/h, for the isotope's tabulated quadrupole moment Q (Stone, IAEA, INDC(NDS)-0833, 2021).", "The gradients are those of the magnetic state, whose order, uneven filling of the orbitals or slight distortion can give a site a gradient or an asymmetry that the structure's symmetry forbids. Where it makes a site's atoms differ, the largest is given. An NQR line leaves out the hyperfine field of that order, which would split it.", "The remaining notes are on the crystal's structure and ground state.", "r²SCAN puts the magnetic metals Cr, Fe and Co too low in energy beside many of their compounds, so one that has been made can seem unstable, most of all where that element is among its competing phases.", "r²SCAN can give a metal moments that are too large, or that the real one lacks, and can choose the wrong order."], "caution": "Some of these results are doubtful; see the notes after them.", "values": {"sites": {"La": {"Vzz_1e21_V_per_m2": 11.2, "asymmetry": 0.0, "Vzz_axis": "along c", "isotope": "139La", "quadrupole_coupling_size_MHz": 56.0, "highest_NQR_line_MHz": 12.0}, "Fe": {"Vzz_1e21_V_per_m2": 3.14, "asymmetry": 0.04}, "Si": {"Vzz_1e21_V_per_m2": -3.61, "asymmetry": 0.7}}}, "structure": {"cell": {"a": 7.967, "c": 4.252}, "sites": [["La", "2a", 0, 0, 0], ["Fe", "8h", 0.1098, 0.3972, 0], ["Si", "8h", 0.2131, 0.6662, 0]], "relaxed_in": "r²SCAN", "starting_structure": "a calculated one from the Alexandria database"}, "ground_state": {"method": "r²SCAN", "program": "dft", "energy_above_hull_meV_per_atom": 63, "magnetic_order": "antiferromagnetic"}, "notes_on_the_results": {"notes": ["At Fe and Si, a coarser mesh of k-points may change the gradient by up to a quarter, or by 0.04 × 10²¹ V/m² where it is small."]}, "run_times": {"this_property": ["r²SCAN single point with electric field gradients, 2 runs (18 atoms, spin-polarised): 23 s (350 k-points) and 47 s (704 k-points) on 16 vCPUs (AMD EPYC)."]}}